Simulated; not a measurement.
{"subject": "A step of wet etching: the Sn–O bond of Sn(OH)₃–OSi(OH)₃, attacked in water by HF₂⁻, with 3 further water molecules", "context": "The cluster is a free molecule that stands for one site of a silicate of Sn, with no lattice to hold it. A metal starts with at most four neighbours here, fewer than it has in many solids, and so may react far more easily than its film. Its levels include its uptake of water, which is taken to be fast, so they aren't like for like with a nonmetal's. It can take up only the case's own few waters, which it shares with any second metal, so it may still have too few. The etchant is met in buffered and dilute HF. Clusters and etchants are crossed systematically, so this needn't be a workable etch, and one step's rate isn't a film's etch rate.", "cluster_smiles": "O[Si](O)(O)[O:2][Sn:1]([OH])([OH])[OH]", "etchant_smiles": "[F-:3].F", "numbered_atoms": "1 is the centre, 2 leaves it, and 3 or an atom like it attacks. Protons on N, O, S and halogens are free to move, so the names are of the starting forms.", "total_charge": -1, "method": {"search": "A learned potential (OrbMol-v2), with a correction for the solvent that we fitted to DFT, searched at random for the complexes, intermediates and saddles, with protons passing directly or by way of the other molecules. It kept only paths on which the named etchant breaks the named bond, though a water may bind the centre too, and which leave the cluster's other bonds whole. So an attack by another of the molecules, on another bond or on a capping group may be faster. It also left out structures with a further bridge to a metal, which can be much lower. Most of that search ran on a quicker network that we taught to copy the potential, which then refined the lowest. A second search tried more of the waters on each metal, and other ways of sharing them and their protons, at the minima and saddles of the likelier paths, and a third did so again at those that then seemed to decide the barrier. DFT converged those that seemed clearly lower, and ωB97M-V chose among them. B3LYP-D4 binds each of a metal's ligands about 10 kJ/mol more weakly than ωB97M-V. That, and its liking for H₃O⁺, were then allowed for in choosing those forms, the paths and the side wells. All structures are closed shells, so no path by way of radicals, or of the solid's own electrons and holes, was searched.", "structures_and_vibrations": "B3LYP-D4 in PySCF, in a C-PCM continuum of water with SMD's radii (but at least 2 Å for metals), then converged the lowest candidates, followed each saddle downhill to both its ends by relaxations in short steps, and gave the vibrations, by differences of its forces. Its basis is def2-SVP on H to F, and def2-TZVP on heavier atoms without the main groups' f functions, with diffuse functions on N, chalcogens and halogens. Every structure, vibration and energy here is from DFT or beyond. ", "energies": "Final energies are single points by PySCF, in the def2-TZVPD basis with density fitting, in SMD's continuum of water at 25 °C, with SMD18's radii for Br and I and at least 2 Å for each metal. Elements past Kr have def2's scalar-relativistic core potentials, and there is no other relativity, no spin–orbit coupling and no counterpoise correction. The second continuum is C-PCM, with 1.2 times the van der Waals radii (1.32 Å for H, and at least 2.4 Å for metals) and no surface tensions. The values in a vacuum are on the same structures. There most ions with two or more negative charges don't bind their last electrons, which only the basis holds in. CCSD(T) is a composite estimate of its basis limit in a vacuum, with ωB97M-V's solvation energy added: Hartree–Fock in quadruple zeta, MP2's correlation extrapolated from triple and quadruple zeta (both by PySCF), and Psi4's DLPNO-CCSD(T) less its local MP2 in triple zeta, with its normal cut-offs, but for a tight one on pairs and looser ones on triples. The bases are jun-cc-pV(n+d)Z for H, B to F and Al to Cl, cc-pwCVnZ for the d block, and aug-cc-pwCVnZ less its highest diffuse shell for the heavier p block, with core potentials from Cu on. The d block's outer cores and the heavier p block's d shells are correlated, and other cores are frozen. On 14 small reactions of ours, the local approximation was 0.014 eV (0.6% of their mean size) from canonical CCSD(T) on average, and at most 0.04 eV (3%), and bound every complex a little too weakly.", "charges_and_bond_orders": "Charges, Wiberg's bond orders (both in intrinsic atomic orbitals) and frontier levels are ωB97M-V's in SMD. Atoms are numbered by their lines in that point's own structure, and angles are in degrees.", "free_energies": "A free energy adds to each method's energy the zero-point and thermal terms of a rigid rotor and harmonic oscillator, with Grimme's free-rotor entropy for soft modes, at 1 mol/L. Each state is the lowest arrangement that was found for it, with no symmetry number or entropy of conformers, so values are for one bond. Changes of conformer and of hydrogen bonds, the moves of protons away from an intermediate's centre or within the reactants' and products' complexes, and a metal's uptake of water are all taken to be fast.", "barriers_and_rates": "The barrier is the largest rise in free energy along the path, from the separate reactants, their complex, or any intermediate that is reached before that rise's top. B3LYP-D4, with estimated thermal terms, judges which minima off the path are so reached. But where such a minimum seemed deep enough to raise the barrier, and its way in lay within about 30 kJ/mol of that top, ωB97M-V at 25 °C settles it for all methods. Every method's barrier is along the path that is lowest by ωB97M-V, which needn't be its own lowest. Rates are Eyring's, with no tunnelling or recrossing. The continuum is that of pure water at 25 °C at every temperature, which is a rough stand-in for a hot or concentrated bath, and its own entropy is counted in the energy. Bringing molecules together costs a gas's entropy here, so a barrier from the separate reactants probably grows too fast with temperature, by roughly 15 kJ/mol in 100 K, and these rates give no reliable activation energy."}, "known_errors": "These calculations missed their check against measurements, in every method. On 31 measured rates of molecules in water, ωB97M-V's barriers are 13 kJ/mol (17%) off on average, which is over a hundredfold in rate. It orders 49 of 53 clearly different pairs of molecules' rates rightly, but its differences are about as far off as the measured ones are large. Against 19 etch rates of Si, Ge and their compounds, each taken as one site's barrier, it's 27 kJ/mol (30%) off, and orders only 16 of 21 clear pairs rightly, so it doesn't predict selectivities. Its 22 activation energies are 30 kJ/mol (51%) too low on average. No molecule tested an oxidation, fluoride's attack on Si, or any bond of Si or Ge but Si–O, and nothing tested HfO₂, ZrO₂, a low-k film or any III–V compound but AlN. For metals, ωB97M-V's barriers are 15 kJ/mol (29%) too low on average for eight exchanges on dissolved Al and Ga. Against nine etch rates of metals' oxides they are 44 (54%) too low, and order only 8 of 14 clear pairs rightly. In our own tests, three new searches in place of the one, with an earlier and less thorough way of following them up, moved 102 barriers by 4 kJ/mol (6%) on average, 13 of them by over 10, and by at most 26. Converging and vibrating the structures again in a triple-zeta basis on every atom moved 21 smaller cases' barriers by 1.2 kJ/mol (1.4%) on average, and by at most 4. The forces leave out the grid's response. Adding it, on a finer grid, moved 34 structures' free energies by 0.3 kJ/mol on average (0.4% of a typical barrier), and by at most 3.", "separate_reactants": {"about": "The zero of every level is the cluster alone at 1 mol/L, and the etchant together with its waters at 1 mol/L, each in the continuum. Its metal has taken up no more water there, so the other levels include any that it then binds. The etchant's waters are arranged as in a further search, for forms with fewer hydrogen bonds, whose softer vibrations lower the free energy. ", "cluster": {"centre": "Sn6", "centre's_charge": 2.06, "centre's_neighbours": [{"atoms": "Sn6–O5", "group": "O(Si), which leaves", "length_ang": 1.978, "bond_order": 0.63, "charge": -1.03, "hydrogen_bonds_accepted": 0}, {"atoms": "Sn6–O7", "group": "OH", "length_ang": 1.991, "bond_order": 0.67, "charge": -0.89, "hydrogen_bonds_accepted": 1, "angle_from_the_leaving_atom": 98}, {"atoms": "Sn6–O8", "group": "OH", "length_ang": 1.969, "bond_order": 0.74, "charge": -0.9, "hydrogen_bonds_accepted": 0, "angle_from_the_leaving_atom": 113}, {"atoms": "Sn6–O9", "group": "OH", "length_ang": 1.967, "bond_order": 0.74, "charge": -0.9, "hydrogen_bonds_accepted": 0, "angle_from_the_leaving_atom": 111}], "highest_filled_eV": -11.236, "lowest_empty_eV": -0.272}, "etchant_with_its_waters": {"molecules": "HF₂⁻ + 3 H₂O", "highest_filled_eV": -11.33, "imaginary_modes_counted_as_real_per_cm": ["52i"]}}, "mechanism": "binding first: the metal takes a new group, beside its waters or in place of one, and the bond breaks afterwards", "lowest_path_found": [{"point": "the reactants' complex", "molecules": "SiSnH₁₀O₉ + F⁻ + HF + H₂O", "free_energy_at_25_C_kJ_per_mol": {"ωB97M-V": -46.0, "PBE0-D3(BJ)": -42.9, "r²SCAN-D4": -66.5, "LC-ωPBE-D3(BJ)": -42.0, "ωB97M-V in C-PCM": -58.7}, "energy_without_thermal_terms_by_ωB97M-V_kJ_per_mol": -137.0, "centre": "Sn6", "centre's_charge": 1.97, "centre's_neighbours": [{"atoms": "Sn6–O5", "group": "O(Si), which leaves", "length_ang": 2.025, "bond_order": 0.55, "charge": -1.05, "hydrogen_bonds_accepted": 0}, {"atoms": "Sn6–O7", "group": "OH", "length_ang": 2.045, "bond_order": 0.56, "charge": -0.92, "hydrogen_bonds_accepted": 1, "angle_from_the_leaving_atom": 93}, {"atoms": "Sn6–O8", "group": "OH", "length_ang": 2.019, "bond_order": 0.61, "charge": -0.96, "hydrogen_bonds_accepted": 0, "angle_from_the_leaving_atom": 96}, {"atoms": "Sn6–O9", "group": "OH₂", "length_ang": 2.186, "bond_order": 0.35, "charge": -0.73, "hydrogen_bonds_accepted": 0, "angle_from_the_leaving_atom": 86}, {"atoms": "Sn6–O12", "group": "OH₂", "length_ang": 2.199, "bond_order": 0.34, "charge": -0.74, "hydrogen_bonds_accepted": 0, "angle_from_the_leaving_atom": 91}, {"atoms": "Sn6–O13", "group": "OH", "length_ang": 2.098, "bond_order": 0.47, "charge": -0.82, "hydrogen_bonds_accepted": 1, "angle_from_the_leaving_atom": 169}]}, {"point": "saddle 1", "what": "Between the two ends of its descents, Sn6–F11 forms.", "unstable_mode_per_cm": "76i", "that_mode_mostly_changes": ["Sn6–F11"], "free_energy_at_25_C_kJ_per_mol": {"ωB97M-V": -5.1, "PBE0-D3(BJ)": -4.7, "r²SCAN-D4": -24.9, "LC-ωPBE-D3(BJ)": -1.0, "ωB97M-V in C-PCM": -12.7}, "energy_without_thermal_terms_by_ωB97M-V_kJ_per_mol": -102.0, "centre": "Sn6", "centre's_charge": 1.99, "centre's_neighbours": [{"atoms": "Sn6–O5", "group": "O(Si), which leaves", "length_ang": 1.976, "bond_order": 0.61, "charge": -1.03, "hydrogen_bonds_accepted": 0}, {"atoms": "Sn6–O7", "group": "OH", "length_ang": 1.981, "bond_order": 0.7, "charge": -0.93, "hydrogen_bonds_accepted": 0, "angle_from_the_leaving_atom": 110}, {"atoms": "Sn6–O8", "group": "OH₂", "length_ang": 2.107, "bond_order": 0.45, "charge": -0.77, "hydrogen_bonds_accepted": 0, "angle_from_the_leaving_atom": 94}, {"atoms": "Sn6–O9", "group": "OH", "length_ang": 1.987, "bond_order": 0.69, "charge": -0.93, "hydrogen_bonds_accepted": 0, "angle_from_the_leaving_atom": 138}, {"atoms": "Sn6–F11", "group": "F", "length_ang": 2.982, "bond_order": 0.06, "charge": -0.67, "hydrogen_bonds_accepted": 4, "angle_from_the_leaving_atom": 77}, {"atoms": "Sn6–O12", "group": "OH₂", "length_ang": 2.224, "bond_order": 0.33, "charge": -0.72, "hydrogen_bonds_accepted": 0, "angle_from_the_leaving_atom": 82}]}, {"point": "intermediate 1", "what": "an intermediate with the bond whole, and a new group other than water on the metal", "molecules": "SiSnH₉O₈F + F⁻ + 2 H₂O", "free_energy_at_25_C_kJ_per_mol": {"ωB97M-V": -71.8, "PBE0-D3(BJ)": -64.9, "r²SCAN-D4": -88.7, "LC-ωPBE-D3(BJ)": -65.4, "ωB97M-V in C-PCM": -89.4}, "energy_without_thermal_terms_by_ωB97M-V_kJ_per_mol": -170.2, "centre": "Sn6", "centre's_charge": 2.0, "centre's_neighbours": [{"atoms": "Sn6–O5", "group": "O(Si), which leaves", "length_ang": 2.02, "bond_order": 0.55, "charge": -1.05, "hydrogen_bonds_accepted": 0}, {"atoms": "Sn6–O7", "group": "OH", "length_ang": 2.04, "bond_order": 0.57, "charge": -0.91, "hydrogen_bonds_accepted": 1, "angle_from_the_leaving_atom": 169}, {"atoms": "Sn6–O8", "group": "OH", "length_ang": 2.046, "bond_order": 0.56, "charge": -0.92, "hydrogen_bonds_accepted": 1, "angle_from_the_leaving_atom": 91}, {"atoms": "Sn6–O9", "group": "OH₂", "length_ang": 2.172, "bond_order": 0.37, "charge": -0.74, "hydrogen_bonds_accepted": 0, "angle_from_the_leaving_atom": 84}, {"atoms": "Sn6–F11", "group": "F", "length_ang": 2.01, "bond_order": 0.47, "charge": -0.68, "hydrogen_bonds_accepted": 0, "angle_from_the_leaving_atom": 93}, {"atoms": "Sn6–O12", "group": "OH₂", "length_ang": 2.191, "bond_order": 0.34, "charge": -0.75, "hydrogen_bonds_accepted": 0, "angle_from_the_leaving_atom": 88}]}, {"point": "saddle 2", "what": "Between the two ends of its descents, Sn6–F10 forms, H21 moves from F10 to O14 and H26 moves from O14 to O5.", "unstable_mode_per_cm": "72i", "that_mode_mostly_changes": ["Sn6–F10"], "free_energy_at_25_C_kJ_per_mol": {"ωB97M-V": -25.7, "PBE0-D3(BJ)": -20.4, "r²SCAN-D4": -37.0, "LC-ωPBE-D3(BJ)": -18.4, "ωB97M-V in C-PCM": -48.2}, "energy_without_thermal_terms_by_ωB97M-V_kJ_per_mol": -115.3, "centre": "Sn6", "centre's_charge": 2.0, "centre's_neighbours": [{"atoms": "Sn6–O5", "group": "O(Si), which leaves", "length_ang": 2.048, "bond_order": 0.48, "charge": -1.03, "hydrogen_bonds_accepted": 1}, {"atoms": "Sn6–O7", "group": "OH", "length_ang": 2.01, "bond_order": 0.62, "charge": -0.9, "hydrogen_bonds_accepted": 1, "angle_from_the_leaving_atom": 86}, {"atoms": "Sn6–O8", "group": "OH", "length_ang": 2.009, "bond_order": 0.63, "charge": -0.9, "hydrogen_bonds_accepted": 1, "angle_from_the_leaving_atom": 86}, {"atoms": "Sn6–O9", "group": "OH", "length_ang": 2.017, "bond_order": 0.6, "charge": -0.91, "hydrogen_bonds_accepted": 1, "angle_from_the_leaving_atom": 95}, {"atoms": "Sn6–F10", "group": "FH", "length_ang": 3.139, "bond_order": 0.05, "charge": -0.57, "hydrogen_bonds_accepted": 0, "angle_from_the_leaving_atom": 85}, {"atoms": "Sn6–F11", "group": "F", "length_ang": 2.023, "bond_order": 0.47, "charge": -0.68, "hydrogen_bonds_accepted": 0, "angle_from_the_leaving_atom": 168}], "other_changing_bonds": [{"atoms": "F10–H21", "length_ang": 1.007, "bond_order": 0.56}, {"atoms": "O14–H21", "length_ang": 1.436, "bond_order": 0.25}]}, {"point": "intermediate 2", "what": "an intermediate with the bond whole, and a new group other than water on the metal", "molecules": "SiSnH₇O₇F₂⁻ + 3 H₂O", "free_energy_at_25_C_kJ_per_mol": {"ωB97M-V": -67.7, "PBE0-D3(BJ)": -60.8, "r²SCAN-D4": -85.5, "LC-ωPBE-D3(BJ)": -59.7, "ωB97M-V in C-PCM": -92.7}, "energy_without_thermal_terms_by_ωB97M-V_kJ_per_mol": -167.7, "centre": "Sn6", "centre's_charge": 2.01, "centre's_neighbours": [{"atoms": "Sn6–O5", "group": "OH(Si), which leaves", "length_ang": 2.263, "bond_order": 0.28, "charge": -0.88, "hydrogen_bonds_accepted": 0}, {"atoms": "Sn6–O7", "group": "OH", "length_ang": 2.052, "bond_order": 0.54, "charge": -0.9, "hydrogen_bonds_accepted": 1, "angle_from_the_leaving_atom": 85}, {"atoms": "Sn6–O8", "group": "OH", "length_ang": 2.038, "bond_order": 0.55, "charge": -0.92, "hydrogen_bonds_accepted": 1, "angle_from_the_leaving_atom": 89}, {"atoms": "Sn6–O9", "group": "OH", "length_ang": 2.035, "bond_order": 0.57, "charge": -0.9, "hydrogen_bonds_accepted": 1, "angle_from_the_leaving_atom": 89}, {"atoms": "Sn6–F10", "group": "F", "length_ang": 2.02, "bond_order": 0.46, "charge": -0.69, "hydrogen_bonds_accepted": 0, "angle_from_the_leaving_atom": 175}, {"atoms": "Sn6–F11", "group": "F", "length_ang": 2.022, "bond_order": 0.45, "charge": -0.69, "hydrogen_bonds_accepted": 0, "angle_from_the_leaving_atom": 85}]}, {"point": "saddle 3", "what": "Between the two ends of its descents, Sn6–O5 breaks.", "unstable_mode_per_cm": "58i", "that_mode_mostly_changes": ["O5–Sn6"], "free_energy_at_25_C_kJ_per_mol": {"ωB97M-V": -48.3, "PBE0-D3(BJ)": -41.1, "r²SCAN-D4": -60.1, "LC-ωPBE-D3(BJ)": -37.6, "ωB97M-V in C-PCM": -63.6}, "energy_without_thermal_terms_by_ωB97M-V_kJ_per_mol": -142.3, "centre": "Sn6", "centre's_charge": 2.02, "centre's_neighbours": [{"atoms": "Sn6–O5", "group": "OH(Si), which leaves", "length_ang": 3.029, "bond_order": 0.06, "charge": -0.91, "hydrogen_bonds_accepted": 1}, {"atoms": "Sn6–O7", "group": "OH", "length_ang": 2.012, "bond_order": 0.61, "charge": -0.88, "hydrogen_bonds_accepted": 1, "angle_from_the_leaving_atom": 76}, {"atoms": "Sn6–O8", "group": "OH", "length_ang": 1.992, "bond_order": 0.67, "charge": -0.94, "hydrogen_bonds_accepted": 0, "angle_from_the_leaving_atom": 171}, {"atoms": "Sn6–O9", "group": "OH", "length_ang": 1.991, "bond_order": 0.67, "charge": -0.94, "hydrogen_bonds_accepted": 0, "angle_from_the_leaving_atom": 64}, {"atoms": "Sn6–F10", "group": "F", "length_ang": 2.045, "bond_order": 0.41, "charge": -0.65, "hydrogen_bonds_accepted": 1, "angle_from_the_leaving_atom": 89}, {"atoms": "Sn6–F11", "group": "F", "length_ang": 2.053, "bond_order": 0.41, "charge": -0.66, "hydrogen_bonds_accepted": 1, "angle_from_the_leaving_atom": 85}]}, {"point": "the products' complex", "molecules": "SnH₅O₄F₂⁻ + SiH₄O₄ + 2 H₂O", "free_energy_at_25_C_kJ_per_mol": {"ωB97M-V": -78.6, "PBE0-D3(BJ)": -69.4, "r²SCAN-D4": -93.9, "LC-ωPBE-D3(BJ)": -68.8, "ωB97M-V in C-PCM": -98.1}, "energy_without_thermal_terms_by_ωB97M-V_kJ_per_mol": -173.0, "centre": "Sn6", "centre's_charge": 2.01, "centre's_neighbours": [{"atoms": "Sn6–O5", "group": "OH(Si), which leaves", "length_ang": 4.06, "bond_order": 0, "charge": -0.96, "hydrogen_bonds_accepted": 0}, {"atoms": "Sn6–O7", "group": "OH", "length_ang": 2.041, "bond_order": 0.55, "charge": -0.91, "hydrogen_bonds_accepted": 1}, {"atoms": "Sn6–O8", "group": "OH", "length_ang": 2.037, "bond_order": 0.57, "charge": -0.91, "hydrogen_bonds_accepted": 1}, {"atoms": "Sn6–O9", "group": "OH", "length_ang": 2.064, "bond_order": 0.51, "charge": -0.87, "hydrogen_bonds_accepted": 2}, {"atoms": "Sn6–F10", "group": "F", "length_ang": 2.014, "bond_order": 0.47, "charge": -0.68, "hydrogen_bonds_accepted": 0}, {"atoms": "Sn6–F11", "group": "F", "length_ang": 2.045, "bond_order": 0.42, "charge": -0.66, "hydrogen_bonds_accepted": 1}, {"atoms": "Sn6–O12", "group": "OH₂", "length_ang": 2.215, "bond_order": 0.34, "charge": -0.73, "hydrogen_bonds_accepted": 0}]}], "barrier": {"at_25_C_kJ_per_mol": {"ωB97M-V": 46.0, "PBE0-D3(BJ)": 44.5, "r²SCAN-D4": 51.7, "LC-ωPBE-D3(BJ)": 47.1, "ωB97M-V in C-PCM": 48.3}, "range_over_the_methods_kJ_per_mol": 7.2, "that_range_as_percent_of_ωB97M-V's_barrier": 16, "by_ωB97M-V_it_runs": "from intermediate 1 to saddle 2", "its_parts_by_ωB97M-V_kJ_per_mol": {"energy_in_a_vacuum": 28.2, "the_continuum": 26.6, "zero_point_energy": -5.5, "thermal_enthalpy": 1.7, "minus_T_times_entropy": -5.0}, "the_same_rise_by_the_structures'_B3LYP-D4_kJ_per_mol": 41.4}, "rates": [{"celsius": 25, "barrier_by_ωB97M-V_kJ_per_mol": 46.0, "log10_of_the_rate_per_second_with_1_mol_per_L_of_etchant": {"ωB97M-V": 4.7, "PBE0-D3(BJ)": 5.0, "r²SCAN-D4": 3.7, "LC-ωPBE-D3(BJ)": 4.5, "ωB97M-V in C-PCM": 4.3}}, {"celsius": 80, "barrier_by_ωB97M-V_kJ_per_mol": 45.4, "log10_of_the_rate_per_second_with_1_mol_per_L_of_etchant": {"ωB97M-V": 6.2, "PBE0-D3(BJ)": 6.4, "r²SCAN-D4": 5.3, "LC-ωPBE-D3(BJ)": 6.0, "ωB97M-V in C-PCM": 5.7}}], "another_path": {"mechanism": "binding first: the metal takes a new group, beside its waters or in place of one, and the bond breaks afterwards", "points": ["the reactants' complex", "saddle 1", "intermediate 1", {"point": "saddle 4", "what": "Between the two ends of its descents, Sn6–F11 forms.", "unstable_mode_per_cm": "99i", "that_mode_mostly_changes": ["Sn6–F11"], "free_energy_at_25_C_kJ_per_mol": {"ωB97M-V": -23.4, "PBE0-D3(BJ)": -20.4, "r²SCAN-D4": -38.7, "LC-ωPBE-D3(BJ)": -16.5, "ωB97M-V in C-PCM": -38.1}, "energy_without_thermal_terms_by_ωB97M-V_kJ_per_mol": -125.1, "centre": "Sn6", "centre's_charge": 2.01, "centre's_neighbours": [{"atoms": "Sn6–O5", "group": "O(Si), which leaves", "length_ang": 1.98, "bond_order": 0.61, "charge": -1.03, "hydrogen_bonds_accepted": 0}, {"atoms": "Sn6–O7", "group": "OH₂", "length_ang": 2.181, "bond_order": 0.36, "charge": -0.74, "hydrogen_bonds_accepted": 0, "angle_from_the_leaving_atom": 90}, {"atoms": "Sn6–O8", "group": "OH", "length_ang": 2.003, "bond_order": 0.63, "charge": -0.89, "hydrogen_bonds_accepted": 1, "angle_from_the_leaving_atom": 107}, {"atoms": "Sn6–O9", "group": "OH", "length_ang": 1.986, "bond_order": 0.69, "charge": -0.94, "hydrogen_bonds_accepted": 0, "angle_from_the_leaving_atom": 139}, {"atoms": "Sn6–F10", "group": "F", "length_ang": 2.019, "bond_order": 0.46, "charge": -0.68, "hydrogen_bonds_accepted": 0, "angle_from_the_leaving_atom": 90}, {"atoms": "Sn6–F11", "group": "F", "length_ang": 2.968, "bond_order": 0.07, "charge": -0.69, "hydrogen_bonds_accepted": 3, "angle_from_the_leaving_atom": 79}]}, {"point": "intermediate 3", "what": "an intermediate with the bond whole, and a new group other than water on the metal", "molecules": "SiSnH₇O₇F₂⁻ + 3 H₂O", "free_energy_at_25_C_kJ_per_mol": {"ωB97M-V": -90.9, "PBE0-D3(BJ)": -79.8, "r²SCAN-D4": -104.3, "LC-ωPBE-D3(BJ)": -80.8, "ωB97M-V in C-PCM": -111.9}, "energy_without_thermal_terms_by_ωB97M-V_kJ_per_mol": -189.5, "centre": "Sn6", "centre's_charge": 2.01, "centre's_neighbours": [{"atoms": "Sn6–O5", "group": "O(Si), which leaves", "length_ang": 2.029, "bond_order": 0.53, "charge": -1.05, "hydrogen_bonds_accepted": 0}, {"atoms": "Sn6–O7", "group": "OH", "length_ang": 2.047, "bond_order": 0.56, "charge": -0.92, "hydrogen_bonds_accepted": 1, "angle_from_the_leaving_atom": 175}, {"atoms": "Sn6–O8", "group": "OH₂", "length_ang": 2.187, "bond_order": 0.35, "charge": -0.74, "hydrogen_bonds_accepted": 0, "angle_from_the_leaving_atom": 86}, {"atoms": "Sn6–O9", "group": "OH", "length_ang": 2.047, "bond_order": 0.53, "charge": -0.91, "hydrogen_bonds_accepted": 1, "angle_from_the_leaving_atom": 91}, {"atoms": "Sn6–F10", "group": "F", "length_ang": 2.019, "bond_order": 0.46, "charge": -0.69, "hydrogen_bonds_accepted": 0, "angle_from_the_leaving_atom": 90}, {"atoms": "Sn6–F11", "group": "F", "length_ang": 2.049, "bond_order": 0.41, "charge": -0.66, "hydrogen_bonds_accepted": 1, "angle_from_the_leaving_atom": 91}]}, {"point": "saddle 5", "what": "Between the two ends of its descents, H21 moves from O13 to O5 and H25 moves from O9 to O13.", "unstable_mode_per_cm": "635i", "that_mode_mostly_changes": ["O5–H21", "O13–H21"], "free_energy_at_25_C_kJ_per_mol": {"ωB97M-V": -60.6, "PBE0-D3(BJ)": -56.3, "r²SCAN-D4": -84.5, "LC-ωPBE-D3(BJ)": -54.4, "ωB97M-V in C-PCM": -81.3}, "energy_without_thermal_terms_by_ωB97M-V_kJ_per_mol": -150.8, "centre": "Sn6", "centre's_charge": 2.0, "centre's_neighbours": [{"atoms": "Sn6–O5", "group": "O(Si), which leaves", "length_ang": 2.173, "bond_order": 0.35, "charge": -0.96, "hydrogen_bonds_accepted": 1}, {"atoms": "Sn6–O7", "group": "OH", "length_ang": 2.059, "bond_order": 0.53, "charge": -0.92, "hydrogen_bonds_accepted": 1, "angle_from_the_leaving_atom": 90}, {"atoms": "Sn6–O8", "group": "OH", "length_ang": 2.041, "bond_order": 0.55, "charge": -0.9, "hydrogen_bonds_accepted": 1, "angle_from_the_leaving_atom": 91}, {"atoms": "Sn6–O9", "group": "OH", "length_ang": 2.057, "bond_order": 0.55, "charge": -0.91, "hydrogen_bonds_accepted": 1, "angle_from_the_leaving_atom": 85}, {"atoms": "Sn6–F10", "group": "F", "length_ang": 2.024, "bond_order": 0.46, "charge": -0.69, "hydrogen_bonds_accepted": 0, "angle_from_the_leaving_atom": 174}, {"atoms": "Sn6–F11", "group": "F", "length_ang": 2.048, "bond_order": 0.41, "charge": -0.65, "hydrogen_bonds_accepted": 1, "angle_from_the_leaving_atom": 86}], "other_changing_bonds": [{"atoms": "O5–H21", "length_ang": 1.223, "bond_order": 0.4}, {"atoms": "O9–H25", "length_ang": 1.685, "bond_order": 0.13}, {"atoms": "O13–H21", "length_ang": 1.197, "bond_order": 0.43}]}, "intermediate 2", "saddle 3", "the products' complex"], "barrier_at_25_C_kJ_per_mol": {"ωB97M-V": 48.4, "PBE0-D3(BJ)": 44.6, "r²SCAN-D4": 50.0, "LC-ωPBE-D3(BJ)": 48.9, "ωB97M-V in C-PCM": 51.3}}, "net_reaction": {"about": "That bond's reaction with the neutral reagent, between separate molecules in the continuum with no explicit water, each at 1 mol/L but for water, which is pure. Against eight measured equilibria, ωB97M-V's net reactions are 28 kJ/mol (109%) too favourable for the four in which HF replaces a borate's OH, and 6 (47%) off on average for the rest. Against the NBS tables (Wagman et al., J. Phys. Chem. Ref. Data 11, Suppl. 2, 1982), ωB97M-V in SMD hydrates a lone HF 14 kJ/mol (43%) too weakly, and a water 4 kJ/mol (16%) too strongly, which by itself makes the side with HF too high.", "smiles": "F + O[Si](O)(O)[O][Sn]([OH])([OH])[OH] >> O[Si](O)(O)O + [OH][Sn]([OH])([OH])[F]", "free_energy_at_25_C_kJ_per_mol": {"ωB97M-V": -30.5, "PBE0-D3(BJ)": -28.9, "r²SCAN-D4": -33.4, "LC-ωPBE-D3(BJ)": -30.2, "CCSD(T)": -26.1, "ωB97M-V in C-PCM": -25.8}, "energy_without_thermal_terms_by_ωB97M-V_kJ_per_mol": -14.9}, "other_saddles_or_held_points": {"about": "These are the structures' own B3LYP-D4 energies, with no thermal terms, above the reactants' complex. None is on the paths above.", "list": [{"between": ["intermediate 1", "an intermediate with the bond whole, and a new group other than water on the metal"], "is_a_saddle": true, "energy_kJ_per_mol": -2.4, "changing_bonds_ang": ["O–H 1.19", "O–H 1.24"]}, {"between": ["the products' complex", "an intermediate with the bond whole, and a new group other than water on the metal"], "is_a_saddle": true, "energy_kJ_per_mol": 16.7, "changing_bonds_ang": ["O–Sn 3.19"]}, {"between": ["the products' complex", "intermediate 1"], "is_a_saddle": true, "energy_kJ_per_mol": 32.0, "changing_bonds_ang": ["O–Sn 3.33", "F–H 1.09", "O–H 1.27"]}, {"between": ["the reactants' complex", "an intermediate with the bond whole, and a new group other than water on the metal"], "is_a_saddle": true, "energy_kJ_per_mol": 50.3, "changing_bonds_ang": ["Sn–F 2.88", "F–H 1.02", "O–H 1.41"]}]}, "starts_in_the_search": 9760, "series": ["M(OH)₃–OSi(OH)₃, in which what changes is the element M", "Sn(OH)₃–OSi(OH)₃ with each etchant"], "structures_ang": {"the separate cluster": ["O 0.504 0.751 -1.901", "Si 0.842 1.477 -0.471", "O 2.439 1.799 -0.317", "O 0.208 2.984 -0.417", "O 0.300 0.541 0.753", "Sn -0.671 -1.180 0.846", "O -0.505 -1.707 -1.067", "O -2.489 -0.993 1.578", "O 0.161 -2.402 2.144", "H 0.115 -0.151 -1.858", "H 3.061 1.056 -0.338", "H -0.752 3.082 -0.500", "H -1.252 -2.238 -1.394", "H -3.032 -0.382 1.050", "H 1.071 -2.635 1.892"], "the reactants' complex": ["O -0.287 -2.295 -2.211", "Si -1.368 -1.931 -1.027", "O -2.845 -2.239 -1.691", "O -1.224 -2.931 0.263", "O -1.193 -0.383 -0.582", "Sn 0.325 0.945 -0.767", "O 1.107 0.007 -2.408", "O -0.737 2.374 -1.719", "O -0.313 1.703 1.180", "F 0.524 -1.991 1.930", "F 1.863 3.265 1.583", "O 1.610 -0.313 0.500", "O 1.935 2.273 -0.553", "O -0.916 -0.094 2.953", "H 0.329 -1.542 -2.417", "H -3.598 -2.317 -1.088", "H -0.555 -2.640 0.944", "H 2.076 -0.037 -2.375", "H -1.628 2.051 -1.923", "H -0.562 1.005 1.880", "H -0.410 -0.889 2.626", "H 2.317 -0.753 -0.001", "H 1.164 -1.036 1.097", "H 1.956 2.849 0.576", "H 1.922 2.955 -1.244", "H 0.360 2.301 1.581", "H -1.852 -0.338 2.892"], "saddle 1": ["O -0.409 -1.952 1.337", "Si -1.175 -0.561 1.721", "O -2.779 -0.636 1.428", "O -0.989 -0.402 3.350", "O -0.496 0.698 0.946", "Sn 0.223 1.247 -0.811", "O -0.451 3.051 -1.277", "O -1.326 0.313 -1.891", "O 1.592 0.636 -2.115", "F -3.481 0.243 -0.878", "F 1.413 -1.459 -0.417", "O 1.865 2.059 0.451", "O 2.933 -0.158 1.286", "O -0.387 -2.158 -2.243", "H 0.327 -1.851 0.672", "H -3.099 -0.307 0.536", "H -1.555 0.240 3.803", "H 0.034 3.749 -0.808", "H -1.073 -0.635 -2.102", "H 1.860 -0.246 -1.787", "H -2.320 0.295 -1.439", "H 2.528 2.561 -0.054", "H 2.355 1.264 0.858", "H 2.647 -0.391 2.183", "H 2.409 -0.747 0.680", "H 0.328 -2.023 -1.571", "H -0.971 -2.830 -1.860"], "intermediate 1": ["O -3.094 -2.697 -0.680", "Si -1.565 -2.267 -0.235", "O -1.558 -2.585 1.369", "O -0.486 -3.205 -1.051", "O -1.249 -0.707 -0.534", "Sn 0.384 0.304 -1.159", "O 2.053 1.447 -1.427", "O 1.035 -1.322 -2.217", "O -0.419 1.924 0.044", "F 0.061 -0.970 2.601", "F -0.589 1.101 -2.726", "O 1.421 -0.387 0.643", "O -1.340 1.207 2.379", "O 1.641 3.640 0.070", "H -3.277 -2.751 -1.629", "H -0.944 -2.013 1.908", "H 0.186 -2.664 -1.548", "H 2.206 1.616 -2.370", "H 2.003 -1.387 -2.214", "H -0.795 1.652 0.947", "H 2.162 0.177 0.919", "H -0.857 0.349 2.536", "H 0.865 -0.616 1.492", "H -2.278 0.970 2.321", "H 0.250 2.648 0.199", "H 1.994 2.914 -0.509", "H 2.190 3.623 0.869"], "saddle 2": ["O -1.519 2.302 -1.350", "Si -1.149 0.707 -1.430", "O -2.492 -0.200 -1.137", "O -0.606 0.457 -2.957", "O 0.005 0.325 -0.355", "Sn 0.116 -0.983 1.217", "O -0.053 0.636 2.396", "O 1.380 -2.027 0.056", "O -1.707 -1.790 0.909", "F 2.997 0.193 1.631", "F 0.622 -2.109 2.819", "O 0.881 -1.853 -2.663", "O -1.532 2.738 1.376", "O 2.403 1.453 -0.372", "H -1.602 2.600 -0.410", "H -2.396 -0.840 -0.387", "H -0.078 -0.378 -3.013", "H 0.018 0.417 3.339", "H 1.722 -2.817 0.504", "H 0.407 -2.659 -2.917", "H 2.810 0.726 0.797", "H -2.413 2.691 1.776", "H 1.053 -1.955 -1.694", "H -1.030 1.985 1.777", "H -2.220 -1.867 1.730", "H 1.478 1.096 -0.497", "H 2.908 1.152 -1.144"], "intermediate 2": ["O 1.722 -2.790 -1.177", "Si 0.738 -2.055 -0.095", "O 1.180 -2.358 1.436", "O -0.740 -2.587 -0.490", "O 0.819 -0.392 -0.262", "Sn 0.676 1.219 1.320", "O 1.790 -0.051 2.484", "O -1.041 0.361 2.007", "O -0.460 2.313 0.033", "F 0.731 2.683 2.710", "F 2.355 1.944 0.457", "O -2.071 1.147 -1.715", "O 0.304 0.299 -2.693", "O -2.611 -0.839 0.175", "H 2.679 -2.738 -1.030", "H 1.488 -1.548 1.952", "H -1.509 -1.984 -0.252", "H 2.737 0.149 2.410", "H -0.864 -0.216 2.765", "H 0.097 2.941 -0.454", "H 0.665 -0.051 -1.213", "H -1.529 1.654 -1.041", "H -2.702 1.779 -2.090", "H 0.827 1.046 -3.022", "H -0.610 0.654 -2.554", "H -2.578 -0.185 -0.558", "H -2.092 -0.395 0.899"], "saddle 3": ["O -0.038 -2.777 -1.676", "Si -0.685 -1.742 -0.591", "O -0.097 -2.036 0.909", "O -2.294 -1.978 -0.661", "O -0.359 -0.172 -0.975", "Sn 0.006 1.842 1.258", "O 0.931 0.193 1.944", "O 0.227 3.392 2.489", "O -1.079 2.447 -0.299", "F -1.653 1.085 2.183", "F 1.766 2.316 0.313", "O 2.614 -2.161 -1.844", "O 2.127 0.590 -1.704", "O -3.613 -0.305 0.994", "H 0.943 -2.683 -1.782", "H 0.300 -1.247 1.368", "H -2.839 -1.396 -0.066", "H 1.864 0.207 1.675", "H -0.505 3.442 3.125", "H -1.159 1.669 -0.882", "H 0.537 0.055 -1.337", "H 3.124 -2.474 -1.081", "H 2.578 -1.184 -1.745", "H 2.148 1.277 -0.996", "H 2.210 1.070 -2.542", "H -4.140 0.335 0.490", "H -2.914 0.234 1.433"], "the products' complex": ["O 0.632 1.434 4.707", "Si 0.335 0.805 3.223", "O 0.545 -0.805 3.410", "O 1.405 1.433 2.152", "O -1.199 1.168 2.780", "Sn -0.426 -1.018 -0.553", "O -1.731 0.266 0.348", "O -0.044 -2.070 1.149", "O 1.146 0.283 -0.239", "F -1.897 -2.262 -1.139", "F 0.834 -2.174 -1.674", "O -0.873 0.053 -2.440", "O 0.343 -1.507 -4.236", "O 0.527 2.283 -1.965", "H 0.570 2.393 4.822", "H 0.331 -1.346 2.595", "H 1.354 1.045 1.234", "H -2.056 0.945 -0.263", "H -0.689 -2.784 1.279", "H 0.021 2.984 -1.527", "H 1.988 -0.117 -0.507", "H 0.646 -1.978 -3.428", "H -0.439 0.954 -2.423", "H -0.506 -0.433 -3.233", "H -1.453 0.872 1.857", "H -0.235 -2.135 -4.697", "H 0.873 1.711 -1.232"], "saddle 4": ["O 3.046 0.401 -2.109", "Si 2.025 -0.267 -1.000", "O 3.021 -0.852 0.149", "O 1.172 -1.467 -1.724", "O 1.013 0.857 -0.410", "Sn -0.151 1.270 1.138", "O -1.251 -0.587 0.821", "O -1.781 2.178 0.408", "O -0.232 0.916 3.090", "F 0.846 3.005 1.410", "F 1.824 -0.573 2.366", "O -1.514 -0.995 -1.788", "O 0.172 -2.488 1.902", "O -2.072 1.583 -2.238", "H 2.689 0.579 -2.992", "H 2.636 -0.781 1.076", "H 0.197 -1.340 -1.808", "H -1.410 -0.807 -0.144", "H -1.709 3.142 0.502", "H -2.980 1.783 -2.510", "H 0.533 0.312 3.224", "H -0.783 -1.384 1.233", "H -2.178 -1.606 -2.141", "H -1.782 -0.077 -2.072", "H -0.193 -2.835 2.730", "H 0.874 -1.826 2.170", "H -2.016 1.859 -1.287"], "intermediate 3": ["O -3.120 1.401 0.793", "Si -2.336 1.361 -0.660", "O -1.560 2.774 -0.947", "O -3.462 1.332 -1.864", "O -1.337 0.095 -0.704", "Sn -0.455 -1.072 0.702", "O 0.550 -2.300 1.995", "O 1.093 -1.424 -0.802", "O 0.537 0.550 1.462", "F -1.406 -2.683 -0.057", "F -2.037 -0.774 1.971", "O 1.859 0.734 -2.102", "O 1.039 2.505 -0.207", "O 2.948 -2.565 0.778", "H -2.876 0.659 1.388", "H -0.608 2.799 -0.675", "H -4.156 0.660 -1.798", "H 0.110 -3.162 2.056", "H 1.389 -0.603 -1.310", "H 2.150 -2.596 1.370", "H 1.195 0.292 2.125", "H 0.926 1.804 0.506", "H 1.902 -1.837 -0.392", "H 1.310 0.864 -2.891", "H 1.583 3.210 0.175", "H 1.608 1.469 -1.488", "H 3.155 -3.490 0.574"], "saddle 5": ["O -1.332 -2.702 -0.224", "Si 0.173 -2.179 0.113", "O 1.211 -3.064 -0.803", "O 0.592 -2.411 1.673", "O 0.336 -0.575 -0.220", "Sn 0.286 1.119 1.139", "O 1.285 -0.002 2.547", "O -1.492 0.487 1.916", "O 1.999 1.712 0.167", "F 0.283 2.818 2.238", "F -0.855 2.057 -0.280", "O -0.460 1.781 -2.904", "O 1.607 0.363 -2.032", "O -3.208 -0.925 0.465", "H -2.084 -2.083 -0.004", "H 0.949 -3.284 -1.710", "H 0.929 -1.584 2.125", "H 2.241 0.156 2.498", "H -1.355 0.043 2.767", "H 2.088 2.678 0.180", "H 0.952 -0.213 -1.212", "H -0.680 1.967 -1.959", "H -0.278 2.646 -3.301", "H 0.918 0.894 -2.531", "H 1.984 1.021 -1.370", "H -3.487 -0.377 -0.285", "H -2.601 -0.341 1.007"]}, "run_times": ["search by a learned potential (OrbMol-v2) plus a model of solvation (27 atoms): 709 s on 32 vCPUs (AMD EPYC).", "convergence of saddles, with the descents to their ends, by B3LYP-D4 in C-PCM water, in PySCF, 13 runs (27 atoms): 319 to 1,214 s each on 16 vCPUs (AMD EPYC, Intel Xeon).", "relaxation of the lowest candidates by B3LYP-D4 in C-PCM water, in PySCF, 6 runs (27 atoms): 108 to 838 s each on 16 vCPUs (AMD EPYC, Intel Xeon).", "search by a learned potential (OrbMol-v2) plus a model of solvation, 5 runs (12 to 27 atoms): 138 to 2,340 s each on 16 vCPUs (AMD EPYC).", "vibrations by B3LYP-D4 in C-PCM water, in PySCF, 13 runs (27 atoms): 563 to 1,232 s each on 32 vCPUs (AMD EPYC, Intel Xeon).", "def2-TZVPD single points in PySCF, in four functionals in SMD water, and in ωB97M-V also in C-PCM and a vacuum, 18 runs (27 atoms): 656 to 1,023 s each on 8 vCPUs (AMD EPYC, Intel Xeon).", "relaxation of the lowest candidates by B3LYP-D4 in C-PCM water, in PySCF (15 atoms): 231 s on 8 vCPUs (AMD EPYC).", "vibrations by B3LYP-D4 in C-PCM water, in PySCF (15 atoms): 227 s on 16 vCPUs (AMD EPYC).", "relaxation of the lowest candidates by B3LYP-D4 in C-PCM water, in PySCF, 7 runs (2 to 12 atoms): 12 to 130 s each on 4 vCPUs (AMD EPYC, Intel Xeon).", "vibrations by B3LYP-D4 in C-PCM water, in PySCF, 6 runs (2 to 12 atoms): 7 to 189 s each on 4 vCPUs (AMD EPYC, Intel Xeon).", "def2-TZVPD single points in PySCF, in four functionals in SMD water, and in ωB97M-V also in C-PCM and a vacuum, 6 runs (2 to 15 atoms): 11 to 347 s each on 4 vCPUs (AMD EPYC, Intel Xeon).", "search by a learned potential (OrbMol-v2) plus a model of solvation, 3 runs (2 to 9 atoms): 11 to 213 s each on 4 vCPUs (AMD EPYC)."]}